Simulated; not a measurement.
{"formula": "InIrO4", "space_group": "P2/c", "property": "lattice thermal conductivity", "of": {"temperature_K": 600}, "method": {"name": "the phonons' Boltzmann equation with three-phonon, four-phonon and isotope scattering but none by electrons or spins, and wave-like tunnelling between branches, on forces from r²SCAN", "program": "The DFT code, phono3py 4.13 and FourPhonon 1.3, with our own scripts for the force constants", "known_error": "In our test on six metals, against the lattice's part in published calculations that have the electrons' scattering, three came within 15% and three were about 2 to 4 times too high, and four carbides and nitrides that we checked for their high values were 4 to 9 times too high."}, "notes": ["The crystal is taken as perfectly ordered, and any mixing of its elements on one kind of site, as in a solid solution, would usually lower the conductivity, and greatly if their masses differ widely.", "The conductivity is a mean over directions, for the perfect lattice as it is at 0 K, whether or not that survives to this temperature.", "The force constants were fitted to the forces in 58 randomly displaced supercells, without the long-range forces of Born charges, which need a gap.", "The forces are those of the antiferromagnetic state that was calculated, at 0 K. Heat that the spins carry is left out, and so is their scattering of phonons. That scattering would lower the lattice's part, above all where the spins are disordered.", "In r²SCAN the crystal has no gap, or one of under 0.1 eV. Heat that electrons carry, which is most of a good metal's, is left out, and so is their scattering of phonons. In our test, InAs, InSb and black phosphorus, whose calculated gaps are under 0.1 eV, came within 13% of their measured conductivities. Cu, TiC and θ-TaN came within 15% of the lattice's part in published calculations that have that scattering, but W was 4 times as high. Al was about 2 to 3.5 times as high as published even without it. TiN, HfN, TaC and NbC, which were checked for their high values, were 4 to 9 times as high as published lattice parts.", "The strongest bonds set the cubic forces' share, which says little of a loosely held atom.", "The carriers' medians are weighted by the heat that each mode carries, and that of the free path needn't be the product of the other two. These medians follow whichever modes still carry the heat, so more scattering can raise them.", "Branches are counted from the lowest at each wavevector.", "The phonons' mesh has 891 wavevectors, and a listed mode's share of the heat is that of all its equivalent wavevectors together. The modes nearest Γ also stand for the longer waves that the mesh misses, so their shares, and those of the lowest frequencies, depend on the mesh.", "Tunnelling between branches is in the conductivity, and is left out of the shares of the heat and of the medians.", "The heat capacity and the diffusivity too are the vibrations' alone.", "The supercells' electrons are smeared by 0.2 eV, which weakens any anomaly that comes from the Fermi surface.", "Wavevectors q are in the reciprocal axes of the conventional cell.", "The values leave out spin–orbit coupling.", "The remaining notes are on the crystal's structure and ground state.", "Without a U, r²SCAN can turn an insulating oxide or halide with moments into a metal.", "The magnetic orders were compared without spin–orbit coupling, which is strong on Ir, and can change which is lowest.", "r²SCAN can give a metal moments that are too large, or that the real one lacks, and can choose the wrong order."], "caution": "Some of these results are doubtful; see the notes after them.", "values": {"conductivity_W_per_m_K": 6.2, "conductivity_by_axis_W_per_m_K": {"a": 5.4, "b": 5.1, "c": 8.0}, "principal_conductivities_W_per_m_K": [5.1, 5.2, 8.2], "isotopically_pure_conductivity_W_per_m_K": 6.2, "conductivity_in_100_nm_grains_W_per_m_K": 4.5, "conductivity_by_axis_within_one_100_nm_grain_W_per_m_K": {"a": 3.9, "b": 3.8, "c": 5.8}, "frequency_below_which_heat_is_carried_in_100_nm_grains_cm-1": {"50%": 81, "90%": 210}, "percent_of_heat_by_the_lowest_three_branches_in_100_nm_grains": 72, "lattice_thermal_diffusivity_mm2_per_s": 1.9, "isochoric_heat_capacity_MJ_per_m3_K": 3.26, "heat_carriers": {"median_free_path_nm": 23, "median_speed_km_per_s": 2.8, "median_lifetime_ps": 7.3, "percent_of_heat_capacity_that_carries_half_the_heat": 1.2}, "frequency_below_which_heat_is_carried_cm-1": {"50%": 68, "90%": 172}, "percent_of_heat_by_frequency_cm-1": {"0 to 50": 33, "50 to 100": 42, "100 to 150": 13, "150 to 200": 4, "200 to 250": 2, "250 to 300": 2, "over 300": 5}, "percent_of_heat_by_branch": {"1": 31, "2": 22, "3": 27, "4": 3, "5": 2, "6": 2, "7 to 36": 14}, "modes_that_carry_the_most_heat": [{"branch": 3, "at": "q = (0, 0, 1/9)", "equivalent_wavevectors": 2, "frequency_cm-1": 43, "speed_km_per_s": 6.1, "lifetime_ps": 38, "percent_of_heat": 3.1}, {"branch": 3, "at": "q = (1/11, 0, 0)", "equivalent_wavevectors": 2, "frequency_cm-1": 33, "speed_km_per_s": 5.0, "lifetime_ps": 56, "percent_of_heat": 2.9}, {"branch": 3, "at": "q = (0, 1/9, 0)", "equivalent_wavevectors": 2, "frequency_cm-1": 35, "speed_km_per_s": 5.3, "lifetime_ps": 35, "percent_of_heat": 2.0}, {"branch": 1, "at": "q = (0, 1/9, 1/9)", "equivalent_wavevectors": 4, "frequency_cm-1": 28, "speed_km_per_s": 2.9, "lifetime_ps": 58, "percent_of_heat": 1.8}, {"branch": 3, "at": "q = (0, 1/9, 1/9)", "equivalent_wavevectors": 4, "frequency_cm-1": 54, "speed_km_per_s": 5.6, "lifetime_ps": 15, "percent_of_heat": 1.7}, {"branch": 2, "at": "q = (0, 0, 1/9)", "equivalent_wavevectors": 2, "frequency_cm-1": 23, "speed_km_per_s": 3.3, "lifetime_ps": 55, "percent_of_heat": 1.3}, {"branch": 1, "at": "q = (1/11, 1/9, 0)", "equivalent_wavevectors": 4, "frequency_cm-1": 20, "speed_km_per_s": 2.1, "lifetime_ps": 78, "percent_of_heat": 1.3}, {"branch": 3, "at": "q = (1/11, 1/9, 0)", "equivalent_wavevectors": 4, "frequency_cm-1": 52, "speed_km_per_s": 5.4, "lifetime_ps": 12, "percent_of_heat": 1.2}], "heat_capacity_weighted_anharmonic_linewidth_percent_of_frequency": 2.6, "cubic_forces_at_classical_thermal_displacements_percent_of_harmonic": 22, "four_phonon_percent_of_heat_carrying_phonons_scattering": 8, "tunnelling_percent_of_conductivity": 6}, "structure": {"cell": {"a": 4.616, "b": 5.768, "c": 5.313, "beta": 92.75}, "sites": [["In", "2e", 0, 0.1615, 0.25], ["Ir", "2f", 0.5, 0.6448, 0.25], ["O", "4g", 0.2467, 0.1269, 0.596], ["O", "4g", 0.2839, 0.3967, 0.0607]], "relaxed_in": "r²SCAN", "starting_structure": "a calculated one from the Open Quantum Materials Database"}, "ground_state": {"method": "r²SCAN", "program": "dft", "energy_above_hull_meV_per_atom": 81, "magnetic_order": "antiferromagnetic"}, "notes_on_the_results": {"notes": ["Its phonons live so long that scattering by electrons, which is left out, may well dominate. So the conductivity may be several times too high, and fall too fast with temperature.", "The direction of the lowest principal value lies along b.", "The conductivity would be 8% higher without four-phonon scattering, and unchanged in the relaxation-time approximation.", "Our own correction for the longest sound waves, which phono3py's mesh samples poorly, gives 11% of the conductivity.", "The grains' walls are taken to scatter every phonon. The conductivity in grains includes 0.39 W/(m K) of tunnelling, which was calculated again with the walls' scattering added to the modes' widths. The values by axis within one grain include tunnelling.", "Tunnelling isn't calculated again for the mean values without four-phonon scattering and with one isotope of each element, but is held at 0.39 W/(m K).", "By the fitted force constants, the lowest optical mode at Γ is 120 cm⁻¹, moving the atoms mostly along a, with 93% of its kinetic energy on In; and the lowest mode of the waves that double the cell, at q = (1/2, 1/2, 0), is 66 cm⁻¹, with 46% of its kinetic energy on In and 45% on Ir. A mode can be low because its atoms are heavy, so these shares needn't show which atom is held most loosely. But a separate calculation by frozen waves gave 115i cm⁻¹ for the lowest optical mode at Γ and 41 cm⁻¹ for the lowest mode of the waves that double the cell. So at least one of the two calculations is off there, and the conductivity may be too.", "The fitted force constants give no imaginary phonon.", "Its harmonic spectrum, by frozen waves, has a mode of 115i cm⁻¹ at Γ, so the crystal may distort at 0 K, and all of this is for the undistorted structure. r²SCAN can invent an imaginary mode in a magnetic metal: in our test it gave a stable ferromagnet (hcp Co) a large one, in two programs. In those waves only one wavevector has an imaginary mode, as in that test, so it may well be invented, and the same error may be in the other modes.", "The remaining notes are on the crystal's structure and ground state.", "Another structure of this formula, one from OQMD in space group P2_1/c, lies 56 meV per atom below the crystal.", "By the formula's charges, its Ir has four 5d electrons, and in an octahedron spin–orbit coupling usually leaves such an ion with no moment (J = 0). So the real crystal may well have no moments on Ir, and no order of them. In our tests K₂OsBr₆ and Ba₂YIrO₆ kept their moments even with the coupling, though both are really non-magnetic (Warzanowski et al., doi:10.1103/PhysRevB.108.125120, 2023; and Hammerath et al., arXiv:1707.06027, 2017)."]}, "run_times": {"this_property": ["Drawing of randomly displaced supercells: 2 s on 4 vCPUs (AMD EPYC).", "r²SCAN single point, 62 runs (spin-polarised): from 45 s (72 atoms, 18 k-points) to 4.7 min (120 atoms, 36 k-points) on 16 vCPUs (AMD EPYC), summing to 2.0 h.", "phono3py and FourPhonon, phonon Boltzmann transport with three-phonon scattering and randomly sampled four-phonon processes, after a fit of force constants to given forces (12 atoms, 891 three-phonon q-points): 7.0 min on 16 vCPUs (AMD EPYC).", "Together these used 33 vCPU-hours."]}}